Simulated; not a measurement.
{"formula": "Hg3OCl4", "space_group": "P2_13", "property": "band gap under pressure", "method": {"name": "r²SCAN, from cells of slightly less and more volume with the shape and atoms relaxed, at 0 K", "program": "dft", "known_error": "In our tests of r²SCAN on nine mostly stiff crystals without moments, the gap's dE/d ln V was on average 1.0 eV from the measured one and its dE/dP 7 meV per GPa, though a soft crystal's error per GPa can be many times that."}, "notes": ["The slopes leave out spin–orbit coupling, which can change them.", "The remaining notes are on the crystal's structure and ground state.", "The gap of a halide in r²SCAN is typically 25 to 35% too narrow, by our tests."], "caution": "Some of these results are doubtful; see the notes after them.", "structure": {"cell": {"a": 9.316}, "sites": [["Hg", "12b", 0.0174, 0.268, 0.4288], ["O", "4a", 0.9296, 0.9296, 0.9296], ["Cl", "4a", 0.321, 0.321, 0.321], ["Cl", "12b", 0.0565, 0.5861, 0.2236]], "relaxed_in": "r²SCAN", "starting_structure": "a measured one from the Crystallography Open Database"}, "values": {"gap_slope_with_pressure_meV_per_GPa": -25.7, "gap_slope_with_log_volume_eV": 0.56, "least_direct_gap_slope_with_log_volume_eV": 0.13, "hydrostatic_bulk_modulus_GPa": 21.8}, "ground_state": {"method": "r²SCAN", "program": "dft", "energy_above_hull_meV_per_atom": 0, "band_gap_eV": 1.93, "band_gap_with_spin_orbit_eV": 1.86, "magnetic_order": "none"}, "notes_on_the_results": {"notes": ["With 2% less and more volume (steps of 0.02 in ln V), and the shape and atoms relaxed, the pressure changes by +0.47 and −0.40 GPa, which is a bulk modulus of 21.8 GPa.", "The r²SCAN gap changes by −10 meV when squeezed and by +12 meV when stretched, so dE/d ln V is 0.56 eV and dE/dP is −25.7 meV per GPa.", "The least direct gap changes by −2 meV when squeezed and by +4 meV when stretched, so its dE/d ln V is 0.13 eV and its dE/dP is −5.8 meV per GPa.", "A slope of under 1 eV in the volume is within the method's error, so even its sign is unsure."]}, "run_times": {"this_property": ["r²SCAN relaxation in a fixed cell, 3 runs (32 atoms, 54 k-points): from 11 s (1 step) to 1.9 min (5 steps) on 16 vCPUs, summing to 2.8 min.", "r²SCAN single point with band energies, 3 runs (32 atoms, 3×3×3 k-mesh): from 8 s (bands at 7 k-points) to 63 s (bands at 25 k-points) on 16 vCPUs, summing to 81 s.", "Together these used 67 vCPU-minutes."]}}